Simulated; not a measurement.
{"formula": "Pd2VTe3", "space_group": "P2_1/m", "property": "orbital make-up of the electronic states", "method": {"name": "r²SCAN+rVV10, with Löwdin's projections of the states", "program": "our DFT code", "known_error": "In our tests on 61 crystals, our DFT code and VASP agreed within 0.05 eV on a centre and 1 point on a share nine times in ten, but another choice of orbitals often changes a share by 10 to 60% of itself, and typically moves a centre by 0.1 eV, or by 0.3 for an early metal's d and 0.7 for a metal's p."}, "notes": ["Our DFT code projects the states on free atoms' orbitals, made orthogonal by Löwdin's method, and our own script averages over energy, so counts and shares are approximate.", "A shell's centre is the mean energy of the middle 80% of its filled states, over all its element's atoms, and its marks are the means around their 10% and 90% points. Its count includes its share of the bonds, so a formally empty shell has one too.", "Energies are from the Fermi level, and states are counted down to −12 eV, or −17 for V 3d, Te 5s and Te 5p. A shell may have gaps between its marks, so its centre is a mean and needn't be a level. Weight in a distant band can pull a mark far out, and the centre too.", "Densities of states are of both spins, and are converged to about 5%, except beside narrow peaks and in dips. Those at the Fermi level are averaged over about 0.1 eV, so beside a steep edge they take in its tail.", "The rest of the states lies in shells that aren't named, such as most elements' outer s, or in no orbital, as between the atoms. Most metals' empty p shells aren't projected on, so their neighbours' counts and shares take in part of that weight.", "These states are calculated without spin–orbit coupling, which would split Te 5p.", "The remaining notes are on the crystal's structure and ground state.", "r²SCAN+rVV10 can give a metal moments that are too large, or that the real one lacks, and can choose the wrong order."], "structure": {"cell": {"a": 7.551, "b": 3.777, "c": 10.268, "beta": 103.64}, "sites": [["Pd", "2e", 0.0648, 0.25, 0.4287], ["Pd", "2e", 0.6059, 0.25, 0.0866], ["V", "2e", 0.2077, 0.25, 0.7054], ["Te", "2e", 0.5636, 0.25, 0.8136], ["Te", "2e", 0.6986, 0.25, 0.4718], ["Te", "2e", 0.9618, 0.25, 0.1672]], "relaxed_in": "r²SCAN+rVV10", "starting_structure": "a calculated one from the Alexandria database"}, "values": {"filled_shells": {"Pd 4d": {"electrons_per_atom": 9.3, "centre_eV": -3.32, "lower_mark_eV": -5.1, "upper_mark_eV": -1.3}, "V 3d": {"electrons_per_atom": 3.9, "centre_eV": -1.73, "lower_mark_eV": -4.5, "upper_mark_eV": -0.4}, "Te 5s": {"electrons_per_atom": 1.8, "centre_eV": -11.52, "lower_mark_eV": -12.5, "upper_mark_eV": -6.5}, "Te 5p": {"electrons_per_atom": 4.2, "centre_eV": -3.23, "lower_mark_eV": -5.5, "upper_mark_eV": -0.7}}, "states_at_the_fermi_level_per_eV_per_atom": 0.53, "mean_states_per_eV_per_atom_in_ranges_from_the_fermi_level": {"−1.5 to 0 eV": 0.88, "−0.3 to 0 eV": 0.58, "0 to 0.3 eV": 0.57, "0 to 1.5 eV": 0.57}, "shares_at_the_fermi_level_percent": {"Te 5p": 45, "V 3d": 27, "Pd 4d": 22, "Te 5s": 1, "the rest": 5}, "states_at_the_fermi_level_per_eV_per_atom_of_its_element": {"Pd 4d": 0.35, "V 3d": 0.85, "Te 5s": 0.008, "Te 5p": 0.47}}, "ground_state": {"method": "r²SCAN+rVV10", "program": "our DFT code", "energy_above_hull_meV_per_atom": 115, "magnetic_order": "antiferromagnetic"}, "notes_on_the_results": {"notes": ["Within 1.5 eV of the Fermi level the density of states, per eV and atom and averaged over about 0.1 eV, is highest (1.24) at −1.20 eV. Within 1.5 eV of the Fermi level it is lowest (0.43) at +0.45 eV."]}, "run_times": {"this_property": ["Our DFT code, r²SCAN+rVV10 single point with density of states (24 atoms, 150 k-points, 612-point k-mesh for the density of states, spin-polarised): 6.5 min on 16 vCPUs (Intel Xeon)."]}}